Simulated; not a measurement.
{"property": "how strain changes a hop's barrier", "host": "zinc-blende InP", "formula": "InP", "defect": "an interstitial K", "symbol": "K_i", "method": "Plane-wave PAW DFT, in a supercell of 256 sites with one k-point away from Γ, Gaussian smearing of 0.01 eV and no symmetry, at 0 K and without vibrations, dispersion or spin–orbit coupling. The starts are the lowest form and the highest saddle of the lowest path for long-range travel that a search with elastic bands had found in r²SCAN, without strain and with an older build. r²SCAN relaxed the atoms to 0.005 eV/Å without strain, and to 0.01 at each strain of the series. The saddle, to twice those forces, came from a minimum-mode search that tested its curvature and order once but not its ends, and was mostly followed by relaxations across that mode and our own Newton steps along it. HSE06 and PBEsol each moved the atoms again, without strain. Each method has its own lattice and elastic constants, and its cutoff's middle is 450 eV in r²SCAN, 390 eV in HSE06 and 390 eV in PBEsol. Each relaxed cell was searched for lower electronic states. A strained one starts from the unstrained structure and magnetic order, so another form may come lower under strain. Dipoles come from the stress less the perfect supercell's, averaged over the defect's own symmetry. Charged formation energies have Kumagai and Oba's correction, with r²SCAN's static permittivity and its slope in the strain. Their dipoles take the band edge's own slope, in place of the program's estimated offset. A barrier is a plain difference of energies.", "known_error": "This kind missed its check against measurements. The main methods missed five measured migration volumes, all small, by 93% of their mean size on average. Only one was in a host with a gap, germanium, where r²SCAN has the right sign but over twice the size. No saddle's anisotropy was checked. A migration volume can depend on the supercell's size, mostly in oxides and Ge. In r²SCAN a larger supercell changed 13 of 77 migration volumes by over 10% and 0.5 Å³, with a median of 19% among those. Ten of them were among the 32 in oxides, and two among the five in Ge.", "definitions": "Strain and stress are positive in tension. The conventional cell's a lies along x and its b in the plane of x and y, and tensors are listed as xx, yy, zz, yz, xz and xy. The elastic dipole is minus the formation energy's slope in the strain, with the atoms' chemical potentials fixed. The relaxation volume is that energy's slope in the pressure, where 1 Å³ is 6.24 meV/GPa. It's the crystal's change of volume at a fixed number of sites. An atom's listed neighbours are only its nearest, and may leave out bonds that are over about a tenth longer. A charged defect's values depend on where its electrons go, and have the Fermi level tied to the valence band's top unless they name the conduction band. Where a strain splits either edge, dipoles and slopes take its mean. The barrier is the saddle's energy over the lowest form's, which needn't lie beside it, and leaves out the defect's formation. The migration dipole is the saddle's less the mean over the lowest form's orientations, and a positive migration volume means that pressure raises the barrier. Under biaxial strain the crystal is a film on the named plane with a free face, and under uniaxial stress a bar along the named direction with free sides, both by linear elasticity. Slopes are for the printed orientation under each equivalent plane or direction. The series takes at each sign the one that lowers the energy most, as if the defect could turn, and does so for the form and the saddle separately, so it gives the easiest copy of this hop, which needn't be enough for long-range travel. The barrier's slopes hold only while a strain splits the lowest form's orientations by less than kT.", "notes": ["This charge needn't be the stable one at a given Fermi level."], "host_crystal": {"space_group": "F-43m", "a_b_c_Å": {"r²SCAN": [5.907, 5.907, 5.907], "HSE06": [5.902, 5.902, 5.902], "PBEsol": [5.878, 5.878, 5.878]}, "volume_per_atom_Å3": {"r²SCAN": 25.76, "HSE06": 25.7, "PBEsol": 25.39}, "bulk_modulus_GPa": {"r²SCAN": 68, "HSE06": 69, "PBEsol": 67}, "elastic_constants_in_r²SCAN_GPa": {"C11": 98, "C12": 53, "C44": 46}, "band_gap_eV": {"r²SCAN": 1.03, "HSE06": 1.36, "PBEsol": 0.57}, "gap_under_pressure_meV_per_GPa": {"r²SCAN": 85.5, "HSE06": 88.5, "PBEsol": 80.2}}, "lowest_form": {"charge": 1, "net_spin_μB": 0, "structure_in_r²SCAN": {"point_group_within_0.04_Å": "-43m", "in_words": "One K lies between the sites, with 4 In at 2.87 Å and 6 P at 2.98 Å. The host's other largest moves are In by 0.31 Å, In by 0.31 Å, In by 0.31 Å and In by 0.31 Å.", "nearest_atoms_Å": ["K 0.00 0.00 0.00", "In -1.66 1.66 1.66", "In 1.66 -1.66 1.66", "In -1.66 -1.66 -1.66", "In 1.66 1.66 -1.66", "P 0.00 0.00 -2.98", "P 0.00 -2.98 0.00", "P 2.98 0.00 0.00", "P -2.98 0.00 0.00", "P 0.00 2.98 0.00", "P 0.00 0.00 2.98"]}, "Bader_charges_and_volumes_in_r²SCAN": "K +0.65 e and 14.9 Å³; the perfect host's In +0.98 e and 21.6 Å³; the perfect host's P -0.98 e and 30.0 Å³", "elastic_dipole_eV": {"r²SCAN": [11.4, 11.4, 11.4, 0.0, 0.0, 0.0], "HSE06": [11.3, 11.3, 11.3, 0.0, 0.0, 0.0], "PBEsol": [10.7, 10.7, 10.7, 0.0, 0.0, 0.0]}, "relaxation_volume_Å3": {"r²SCAN": 26.8, "HSE06": 26.1, "PBEsol": 25.8}, "relaxation_volume_with_the_Fermi_level_at_the_conduction_band_Å3": {"r²SCAN": 40.5, "HSE06": 40.3, "PBEsol": 38.6}}, "saddle": {"charge": 1, "net_spin_μB": 0, "structure_in_r²SCAN": {"point_group_within_0.04_Å": "3m", "in_words": "One K lies between the sites, with 3 P at 2.69 Å and 3 In at 2.85 Å. The host's other largest moves are In by 0.40 Å, In by 0.40 Å and In by 0.40 Å.", "nearest_atoms_Å": ["K 0.00 0.00 0.00", "P 0.90 0.90 2.37", "P 0.90 -2.37 -0.90", "P -2.37 0.90 -0.90", "In -0.86 -0.86 -2.58", "In 2.58 -0.86 0.86", "In -0.86 2.58 0.86"]}, "Bader_charges_and_volumes_in_r²SCAN": "K +0.64 e and 15.8 Å³", "elastic_dipole_eV": {"r²SCAN": [14.1, 14.1, 14.1, 4.7, 4.7, -4.7], "HSE06": [14.1, 14.1, 14.1, 4.7, 4.7, -4.7], "PBEsol": [13.3, 13.3, 13.3, 4.4, 4.4, -4.4]}, "relaxation_volume_Å3": {"r²SCAN": 33.2, "HSE06": 32.6, "PBEsol": 31.9}, "relaxation_volume_with_the_Fermi_level_at_the_conduction_band_Å3": {"r²SCAN": 46.9, "HSE06": 46.8, "PBEsol": 44.8}}, "hop": {"largest_moves_between_its_ends": "K by (-1.5, -1.5, 1.5) Å", "barrier_eV": {"r²SCAN": 1.3, "HSE06": 1.3, "PBEsol": 1.21}, "migration_dipole_eV": {"r²SCAN": [2.7, 2.7, 2.7, 4.7, 4.7, -4.7], "HSE06": [2.8, 2.8, 2.8, 4.7, 4.7, -4.7], "PBEsol": [2.6, 2.6, 2.6, 4.4, 4.4, -4.4]}, "migration_volume_Å3": {"r²SCAN": 6.4, "HSE06": 6.5, "PBEsol": 6.2}, "slopes_of_the_barrier": {"meV_per_%_of_biaxial_strain": {"(0 0 1), (0 1 0), (1 0 0)": {"r²SCAN": -25, "HSE06": -26, "PBEsol": -23}}, "meV_per_%_of_strain_under_uniaxial_stress": {"[1 1 0], [1 0 -1], [0 1 -1]": {"r²SCAN": 35, "HSE06": 34, "PBEsol": 33}, "[1 -1 0], [0 1 1], [1 0 1]": {"r²SCAN": -60, "HSE06": -60, "PBEsol": -56}}}, "classical_rates_with_an_assumed_prefactor_of_1e13_per_s": {"at_400_°C": {"log10_of_hops_per_s": {"r²SCAN": 3.3, "HSE06": 3.3, "PBEsol": 3.9}, "factor_at_1_GPa_of_pressure": {"r²SCAN": 0.5, "HSE06": 0.5, "PBEsol": 0.51}, "range_of_the_methods_in_decades": 0.7}}}, "agreement_of_the_methods": "Each of the defect's volumes and slopes has 3 methods. Of the 8 that aren't close to zero, they agree on every sign, and their range is a median 5% of the largest size.", "series_in_r²SCAN": {"hydrostatic_pressure": {"volume_change_%": [-1.5, 0.0, 1.5], "pressure_GPa": [1.06, 0.0, -0.99], "lowest_form": {"mean_distance_from_K_to_its_4_nearest_In_Å": [2.859, 2.871, 2.884]}, "saddle": {"mean_distance_from_K_to_its_3_nearest_P_Å": [2.677, 2.688, 2.7]}, "barrier_eV": [1.338, 1.298, 1.257]}, "biaxial_strain_on_(0 0 1)_unless_another_is_named": {"strain_%": [-2.0, -1.0, 0.0, 1.0, 2.0], "stress_GPa": [-1.98, -0.96, 0.0, 0.9, 1.75], "volume_change_per_unit_strain": 0.91, "lowest_form": {"mean_distance_from_K_to_its_4_nearest_In_Å": [2.856, 2.864, 2.871, 2.879, 2.887]}, "saddle": {"mean_distance_from_K_to_its_3_nearest_P_Å": [2.675, 2.681, 2.688, 2.696, 2.703]}, "barrier_eV": [1.333, 1.319, 1.298, 1.27, 1.236]}, "uniaxial_stress_along_[1 1 0]_unless_another_is_named": {"strain_%": [-1.0, 0.0, 1.0], "stress_GPa": [-0.94, 0.0, 0.91], "volume_change_per_unit_strain": 0.45, "lowest_form": {"mean_distance_from_K_to_its_4_nearest_In_Å": [2.867, 2.871, 2.875]}, "saddle": {"direction": ["[1 1 0]", null, "[1 -1 0]"], "mean_distance_from_K_to_its_3_nearest_P_Å": [2.687, 2.688, 2.695]}, "barrier_eV": [1.261, 1.298, 1.238]}}, "run_times": ["r²SCAN relaxation and search for lower states of the perfect supercell, in the DFT code (256 atoms): 167 s on 32 vCPUs (AMD EPYC).", "r²SCAN relaxation and search for lower states, in the DFT code (257 atoms): 289 s on 32 vCPUs (AMD EPYC 9755).", "r²SCAN relaxations and searches for lower states under strain of the perfect supercell, in the DFT code, 4 runs (256 atoms): 262 to 510 s each on 32 vCPUs (AMD EPYC).", "r²SCAN relaxations and searches for lower states under strain, in the DFT code (257 atoms): 2,356 s on 32 vCPUs (AMD EPYC 9755).", "r²SCAN saddle search and search for lower states, in the DFT code (257 atoms): 1,189 s on 32 vCPUs (AMD EPYC 9755).", "r²SCAN saddle searches and searches for lower states under strain, in the DFT code (257 atoms): 2,374 s on 32 vCPUs (AMD EPYC 9755).", "HSE06 relaxation and search for lower states of the perfect supercell, in the DFT code (256 atoms): 72 s on one H200.", "HSE06 relaxation and search for lower states, in the DFT code (257 atoms): 70 s on one H100.", "HSE06 saddle search and search for lower states, in the DFT code (257 atoms): 79 s on one H100.", "PBEsol relaxation and search for lower states of the perfect supercell, in the DFT code (256 atoms): 129 s on 32 vCPUs (AMD EPYC).", "PBEsol relaxation and search for lower states, in the DFT code (257 atoms): 199 s on 32 vCPUs (AMD EPYC 9755).", "PBEsol saddle search and search for lower states, in the DFT code (257 atoms): 262 s on 32 vCPUs (AMD EPYC 9755)."]}